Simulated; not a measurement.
{"formula": "Ni2IrZn6", "space_group": "P-3m1", "property": "Mössbauer parameters", "of": {"nucleus": "193Ir"}, "method": {"name": "r²SCAN", "program": "dft", "known_error": "These runs use's own PAW data, which differ from the ground state's."}, "notes": ["Spin–orbit coupling is left out, which can move the gradients at and beside Ir. In our tests it moved some heavy elements' by next to nothing, and Bi's in Bi₂Se₃ by over half."], "structure": {"cell": {"a": 4.151, "c": 7.739}, "sites": [["Ni", "2d", "1/3", "2/3", 0.2258], ["Ir", "1a", 0, 0, 0], ["Zn", "2c", 0, 0, 0.3241], ["Zn", "2d", "1/3", "2/3", 0.5549], ["Zn", "2d", "1/3", "2/3", 0.8899]], "relaxed_in": "r²SCAN", "starting_structure": "a calculated one from the Alexandria database"}, "values": {"sites": {"Ir": {"isomer_shift_mm_per_s": -0.53, "quadrupole_splitting_mm_per_s": -0.83, "Vzz_1e21_V_per_m2": -5.4, "asymmetry": 0, "Vzz_axis": "along c (towards a neighbouring Zn)"}}}, "ground_state": {"method": "r²SCAN", "program": "dft", "energy_above_hull_meV_per_atom": 93, "magnetic_order": "none"}, "notes_on_the_results": {"notes": ["The parameters are for atoms at rest. Velocities are for the γ ray of 73 keV. The splitting has the sign of eQVzz, for the ground level's tabulated quadrupole moment Q of +751 mb (Stone, IAEA, INDC(NDS)-0833, 2021).", "By Löwdin's projections in the DFT code, Ir's d orbitals hold 8.62 electrons, and dxy + dx²−y² − (dxz + dyz)/2 − dz² is −0.01, with z along the axis of Vzz. These counts move charge from anions to cations, so they compare only between sites with like neighbours, and to about 0.03 electron. A positive imbalance makes Vzz more positive, but uneven p orbitals, which aren't counted, often outweigh it.", "The isomer shift is against Ir metal, from the density at the nucleus by a straight line that is fitted to the measured shifts of 7 sites. So few sites make the known error itself unsure, and five of them are complex ions, which we calculated in salts of our own choice."]}, "run_times": {"this_property": ["r²SCAN single point with electric field gradients (9 atoms, 4,400 k-points): 40 s on 4 vCPUs (Intel Xeon).", "r²SCAN single point with electric field gradients on a coarser k-mesh as a check (9 atoms, 1,944 k-points): 31 s on 4 vCPUs (Intel Xeon).", "r²SCAN single point (9 atoms, 972 k-points): 58 s on 4 vCPUs (Intel Xeon).", "Together these used 8.6 vCPU-minutes."]}}